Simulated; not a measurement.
{"formula": "La2Co4Ge3As", "space_group": "P4mm", "property": "magnetic ground state among collinear orders", "method": {"name": "r²SCAN", "program": "dft", "known_error": "On metals of V to Ni other than oxides and halides in our tests, it told rightly whether a magnet has a net moment or is an antiferromagnet in 82 of 96, made strong magnets' net moments 14% too large on average, and gave moments to 13 of 22 that have no magnetic order. Its competing phases and elements may have used any of our builds. Put on one zero, their energies agreed within 0.13 meV per atom in nine of ten, but about one magnetic run in fifty ended in another state."}, "notes": ["The moments are spins alone, and a site's is that within a sphere whose radius is about 0.4 of its atom's shortest bond.", "A label such as Co1 counts that element's sites, in the structure's order.", "The polarisation is averaged over about 0.1 eV.", "Moments that are too large can reverse the polarisation's sign, as they do in iron.", "r²SCAN puts the magnetic metals Cr, Fe and Co too low in energy beside many of their compounds, so one that has been made can seem unstable, most of all where that element is among its competing phases.", "In our tests r²SCAN made most magnetic metals' net moments too large, a few by over half. A weak moment can be several times too large, and even a large one may not be real."], "caution": "Some of these results are doubtful; see the notes after them.", "values": {"magnetic_order": "ferromagnetic", "kind_of_order_is_decided_in_this_method": true, "net_moment_μB_per_formula_unit": 3.55, "magnetisation_T": 0.24, "site_moments_μB": {"Co1": 1.01, "Co2": 0.9}, "spin_polarisation_at_fermi_level_percent": 5, "list_of_orders": [{"order": "parallel spins", "energy_meV_per_magnetic_atom": 0}, {"order": "spins opposed in none of the Co1–Co1 pairs at 2.94 Å, all of the Co1–Co2 pairs at 4.97 Å and none at 5.00 Å", "energy_meV_per_magnetic_atom": 7.1}, {"order": "spins opposed in none of the Co1–Co1 pairs at 2.94 Å, none of the Co1–Co2 pairs at 4.97 Å and all at 5.00 Å", "energy_meV_per_magnetic_atom": 7.4}, {"order": "spins opposed in all of the Co1–Co1 pairs at 2.94 Å, half of the Co1–Co2 pairs at 4.97 Å and half at 5.00 Å", "energy_meV_per_magnetic_atom": 70}]}, "structure": {"cell": {"a": 4.154, "c": 9.977}, "sites": [["La", "1a", 0, 0, 0], ["La", "1b", 0.5, 0.5, 0.4992], ["Co", "2c", 0.5, 0, 0.2482], ["Co", "2c", 0.5, 0, 0.7498], ["Ge", "1a", 0, 0, 0.3618], ["Ge", "1a", 0, 0, 0.6399], ["Ge", "1b", 0.5, 0.5, 0.8553], ["As", "1b", 0.5, 0.5, 0.14]], "relaxed_in": "r²SCAN", "starting_structure": "a calculated one, made by putting other elements into a structure from the Materials Project or the Crystallography Open Database and relaxing it with the learned potential PET-OMat"}, "ground_state": {"method": "r²SCAN", "program": "dft", "energy_above_hull_meV_per_atom": 60}, "notes_on_the_results": {"notes": ["By their coarse meshes of k-points, the list's energies can be several meV off.", "This is the lowest state found from 16 collinear starts. The list's distances and energies, per Co, are from rougher runs with fewer k-points, on the structure relaxed from parallel spins. With the two compared states relaxed and with the full k-points, the best other state (spins opposed in half of the Co1–Co1 pairs at 2.94 Å, all of Co1–Co2 at 4.97 Å and all at 5.00 Å) lies 4.4 meV per Co higher. The list leaves out further states, from +8.4 up.", "The best other state, which lay at +25 meV per Co in the rougher runs, has relaxed into a structure that differs from the ground state's by a strain of up to 2.0% and shifts of up to 0.04 Å. A start with parallel spins that is relaxed from there reaches no clearly lower form."]}}